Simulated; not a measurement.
{"title": "A matched pair for the selective deposition of Mo: Mo(cht)(CO)₃, with no inhibitor, on Mo(110) and on ZrO₂", "precursor": "Mo(cht)(CO)₃ [tricarbonyl(cycloheptatriene)molybdenum]", "co-reactant": "H₂ [hydrogen]", "series": ["Selective deposition: each precursor, with no inhibitor, on two surfaces. The first is bare Mo(110), and the second is hydroxylated monoclinic ZrO₂(-111), with 4.5 bridging OH per nm²", "Selective deposition: Mo(cht)(CO)₃ [tricarbonyl(cycloheptatriene)molybdenum], with no inhibitor, on two surfaces. The first is bare Mo(110), and the second is each member in turn"], "method": "Plane-wave PAW DFT, on periodic slabs. Learned potentials quenched any glass and proposed the poses and paths, and r²SCAN+rVV10 refined the lowest, so it gives the structures, bond lengths and charges. The other functionals' energies are single points on those structures, with hybrids only where the slab has a gap. A lower pose or path may exist, and only a few sorts of first reaction were searched.", "known_errors": "Such calculations failed our test of whether they predict a measured selectivity. A kinetic rule, which we fixed beforehand, turned their energies into a call of growth on one surface, on the other, or with no selectivity. It was right for 22 of 50 published cases (44%), where always saying “no selectivity” is right for 25. Of the 25 selective cases it got 6 and had 3 backwards, and it called 9 of the other 25 selective. Where all the functionals agreed it was right for 19 of 38. On 24 further cases it got 11, as does that same guess. This tests the slabs, the energies and that rule together, and says nothing of any one energy's accuracy. The simpler comparisons of rates that are given here weren't tested themselves, and neither they nor the methods' agreement should be read as a forecast of whether or where a film grows. Each surface is one small, ideal patch, which is taken to stay as it is. A rate is that of the most reactive site that was found, however scarce, so a face with few such sites can seem as reactive as one with many. Steps, grain boundaries, dirt, later reactions, the precursor's decomposition in the gas and the growth of nuclei are left out, so a ratio of first steps' rates isn't a film's selectivity. This method's transition states missed our check against measurements: r²SCAN+rVV10 put 18 of 19, mostly of small molecules on silicon and metals, lower against the gas than experiments do, and was off by 0.38 eV on average (76% of their mean size, or 3.7 decades in a rate at 250 °C), and rev-vdW-DF2 by 0.30 eV (59%). A second check judged r²SCAN+rVV10's mean errors by pass marks that we fixed beforehand. Its measurements are mostly of small molecules, and its desorptions mostly of weakly bound ones, near 200 K. The 55 free-energy barriers to desorption from metals were 22% off, mostly too high, which passes, but is no better than guessing one value for all (rev-vdW-DF2 was 30% off, mostly too low, and misses). Without Au and Ag r²SCAN+rVV10's error is 32%, which would miss. The 31 on bare oxides and graphite were 18% off, which passes (rev-vdW-DF2 was 29% off, and misses). The 20 prefactors of desorption were 1.5 decades off, mostly too high, which only just passes, but is no better than guessing one value for all. The 16 free-energy barriers to a first reaction on metals were 26% off, mostly too low, which misses (rev-vdW-DF2 was 26% off, mostly too low, and misses). The 14 free-energy barriers to a layer's decomposition on metals were 51% off, mostly too high, which misses, and is no better than guessing one value for all (rev-vdW-DF2 was 50% off, and misses). The worst was four times too high, in a perfect layer that left its fragments no free site, and 3 more layers gave no value. The 10 chances that a precursor reacts at a collision were 4.2 decades off, too high in 8, which misses, and is no better than guessing one value for all (rev-vdW-DF2 was 4.0 decades off, too high in 8, and misses). About half of those references are our estimates from the dose that saturates a face, whereas the calculation is for its best site. The 12 chances that H₂ or CH₄ reacts at a collision with a metal were 1.6 decades off, too high in 12, which passes (rev-vdW-DF2 was 1.0 decades off, too high in 10, and passes). The 43 full layers' densities were 27% off, which misses. On metals the outcome was right for 42 of 43 molecules that react on heating, and 18 of 27 that leave whole, which misses. Another 5 of its slowest cases hadn't ended. No rate was checked for a precursor of Mo, Ru or Hf, on a native oxide, or for any precursor on a layer.", "definitions": "Energies are electronic ones, in eV, with no zero-point term. A binding energy, a top and a reaction energy count from the surface and the molecule apart, and are negative where they lie lower. A reaction's top is its highest saddle, or what stands in for one, and its products may lie higher still. Its barrier is that top above the whole molecule's bound state, as it's given. No barrier was searched between that state and the gas or a path's start, so the desorption barrier is taken as the binding's size. A reaction's values are those of the site where its path was followed, and its product may lie lower at another. A table of the fastest reaction's rates takes each method's own fastest at each temperature. A star marks what is bound to the surface, and ·H a molecule or ligand that has taken up a hydrogen.", "rates": {"about": "Rates are by transition-state theory, from each named method's energies on r²SCAN+rVV10's structures, with a value for each temperature. The spread is the range of the methods' logarithms. rev-vdW-DF2 and optB88-vdW are close kin, so their agreement shows little. Gases are ideal, with their translation, rigid rotation, symmetry number and spin. Calculated vibrations are r²SCAN+rVV10's harmonic ones, of the whole molecule and of the surface's light atoms that it engages. A small imaginary one counts as real, and any under 50 cm⁻¹ is raised to that. Estimated vibrations come from a rule of ours, which turns a gas's rigid motions into soft vibrations and is fitted to calculated ones, so their prefactors are only typical ones. On 919 calculated states, most of them outside that fit, it misses the free energy's thermal part by 12% on average (about 13-fold in a rate at 280 °C), and by far more with bulky ligands, so it's shifted to match a like calculated state where there is one. Every site is taken to cover 0.2 nm², to match the calculated one, to ignore its neighbours and to trap each molecule that strikes it while it's empty. Desorption follows from that by detailed balance. “At once” marks a constant over kT/h, about 10¹³ s⁻¹, where this theory fails and no spread is given. A reaction's rate is how fast an unreacted site is converted for good, if that were its only reaction. A product can fall back until its by-product leaves, or until a further step uses it up, which is assumed to take a second. Only the time that a site spends unreacted is counted, so a rate can exceed that step's. An H atom that splits off an arriving molecule on a metal is assumed not to return. The rate includes the wait for a molecule, so it can't exceed the collisions, and methods that all reach that limit may still differ on the barrier. Tunnelling, other conformers and a weakly bound molecule's free gliding are left out, so the spread isn't the whole error. These are single steps on an ideal face, and not rates of growth.", "celsius": [150, 250, 350], "pressures_Pa": {"precursor": 10, "co-reactant": 100}}, "surfaces": {"Mo(110)": {"is": "bare Mo(110)", "work_function_eV": {"r²SCAN+rVV10": 4.74}}, "ZrO₂": {"is": "hydroxylated monoclinic ZrO₂(-111), with 4.5 bridging OH per nm²", "note": "Every OH bridges two Zr, whereas half of those on the like face of HfO₂ are terminal, so the two differ in their sites as well as their cation.", "slab's_band_edges_from_the_vacuum_eV": {"r²SCAN+rVV10": {"highest_filled": -6.52, "lowest_empty": -2.09}, "HSE06-D3(BJ)": {"highest_filled": -7.22, "lowest_empty": -1.67}}}}, "precursor_on_the_clean_surfaces": {"Mo(110)": {"cell": "1.12 nm², 64 atoms before the gas, 3×3 k-points and 540 eV", "doubts": ["Some of these results are doubtful; see the notes after them."], "whole_molecule": {"held_by": "4 bonds between its Mo and the face's Mo, 10 bonds between its C and the face's Mo and 4 bonds between its O and the face's Mo", "shortest_distances_Å": {"its Mo to the face's Mo": 2.72, "its C to the face's Mo": 2.2, "its O to the face's Mo": 2.12}, "its_most_stretched_bond": "Mo–C, by 48%", "bader_charge_of_the_bound_molecule_e": -2.9, "binding_energy_eV": {"r²SCAN+rVV10": -5.95, "rev-vdW-DF2": -5.33, "optB88-vdW": -4.95, "spread": "1.00 eV (17%)"}, "vibrations": "calculated", "desorption": {"log10_prefactor_per_second_at_250_C": 20.7, "log10_rate_constant_per_second": {"r²SCAN+rVV10": [-52.1, -38.1, -28.7], "rev-vdW-DF2": [-44.7, -32.1, -23.7], "optB88-vdW": [-40.2, -28.5, -20.6], "spread": [11.9, 9.6, 8.1]}}}, "fastest_reaction_by_r²SCAN+rVV10_at_250_C": {"equation": "Mo(cht)(CO)₃ → Mo(cht)(CO)₂* + CO*", "doubts": ["Some of these results are doubtful; see the notes after them."], "sort": "scission of its Mo–CO bond", "lengths_at_its_top_Å": {"Mo–C, parting": 2.58}, "bader_charge_of_the_gas's_atoms_at_its_end_e": -3.26, "barrier_eV": {"r²SCAN+rVV10": 0.34, "rev-vdW-DF2": 0.39, "optB88-vdW": 0.3, "spread": "0.09 eV (26%)"}, "top_eV": {"r²SCAN+rVV10": -5.6, "rev-vdW-DF2": -4.94, "optB88-vdW": -4.64, "spread": "0.96 eV (17%)"}, "reaction_energy_eV": {"r²SCAN+rVV10": -6.26, "rev-vdW-DF2": -5.57, "optB88-vdW": -5.29, "spread": "0.97 eV (15%)"}, "vibrations": "calculated", "log10_prefactor_per_second_at_250_C": 12.4, "notes_on_the_results": {"doubts": ["By r²SCAN+rVV10 at 250 °C its product mostly falls back, so its rate rests on the assumed further step, and would be higher if that is quicker, as when its parts move apart on the metal or one of them desorbs.", "One of its bonds parts where no saddle was located, so its saddle is that of another stage.", "Its reaction energy is that of a lower form of the product, to which no way was calculated."]}}, "log10_rate_of_the_fastest_reaction_per_site_per_second": {"r²SCAN+rVV10": [2.4, 2.0, 1.6], "rev-vdW-DF2": [1.5, 1.2, 1.0], "optB88-vdW": [2.7, 2.2, 1.8], "spread": [1.2, 1.0, 0.8]}, "notes_on_the_results": {"doubts": ["The bound molecule has a bond far longer than in the gas (Mo–C, by 48%), so it's only loosely called whole. Its binding, and the barriers that count from it, are those of a molecule that has already opened or partly come apart."]}}}, "co_reactant_on_the_clean_surface": {"Mo(110)": {"cell": "1.12 nm², 64 atoms before the gas, 3×3 k-points and 510 eV", "whole_molecule": {"held_by": "2 bonds between its H and the face's Mo", "shortest_distances_Å": {"its H to the face's Mo": 1.88}, "its_most_stretched_bond": "H–H, by 17%", "bader_charge_of_the_bound_molecule_e": -0.17, "binding_energy_eV": {"r²SCAN+rVV10": -0.5, "rev-vdW-DF2": -0.4, "optB88-vdW": -0.35, "spread": "0.15 eV (30%)"}, "vibrations": "calculated", "desorption": {"log10_prefactor_per_second_at_250_C": 14.5, "log10_rate_constant_per_second": {"r²SCAN+rVV10": [9.2, 10.2, 10.9], "rev-vdW-DF2": [10.3, 11.1, 11.7], "optB88-vdW": [10.9, 11.6, 12.1], "spread": [1.7, 1.4, 1.2]}}}, "fastest_reaction_by_r²SCAN+rVV10_at_250_C": {"equation": "H₂ → H* + H*", "sort": "scission of its H–H bond", "lengths_at_its_top_Å": {"H–H, parting": 1.06}, "bader_charge_of_the_gas's_atoms_at_its_end_e": -0.98, "barrier_eV": {"r²SCAN+rVV10": 0.05, "rev-vdW-DF2": 0.07, "optB88-vdW": 0.08, "spread": "0.03 eV"}, "top_eV": {"r²SCAN+rVV10": -0.45, "rev-vdW-DF2": -0.34, "optB88-vdW": -0.27, "spread": "0.18 eV (40%)"}, "reaction_energy_eV": {"r²SCAN+rVV10": -1.62, "rev-vdW-DF2": -1.41, "optB88-vdW": -1.33, "spread": "0.29 eV (18%)"}, "vibrations": "calculated"}, "log10_rate_of_the_fastest_reaction_per_site_per_second": {"r²SCAN+rVV10": [6.3, 6.2, 6.2], "rev-vdW-DF2": [6.3, 6.2, 6.1], "optB88-vdW": [6.2, 6.2, 6.1], "spread": [0.1, 0.0, 0.1]}}}, "comparison": {"about": "These are calculated steps on ideal slabs, and no forecast of whether or where a film grows, even where the methods agree. A rule that we built on such steps called 22 of 50 published cases of selective deposition rightly (44%), where always saying “no selectivity” gets 25. What follows comes from the same states as the rates above. The precursor's uptake is how often an empty site gains it for at least a second. Where the bound molecule stays that long, every collision is assumed to count, less any that a calculated saddle before that state turns back. Otherwise it's the collisions times the chance of its likeliest reaction that leaves its central atom there. It has a range where a product can fall back or carry that atom off, or where the whole molecule, if it ignored its neighbours, would fill most sites but leaves within a second, as the further step that uses that state up takes a second or no time. Where r²SCAN+rVV10 has a by-product leave within that second, its calculated exit is the further step, and gives no range.", "log10_of_the_precursor's_uptake_on_Mo(110)_over_that_on_ZrO₂": {"r²SCAN+rVV10": ["1.0 to 11.3", "2.0 to 12.7", "2.7 to 13.2"], "rev-vdW-DF2": ["3.8 to 14.0", "4.3 to 14.9", "4.6 to 15.3"], "optB88-vdW": ["0.5 to 10.2", "1.5 to 11.8", "2.3 to 12.8"], "spread": [3.8, 3.1, 2.5]}, "at_250_C": "By r²SCAN+rVV10, on Mo(110) the precursor binds by 5.9 eV and stays, and is assumed to be taken up at every collision, which is an upper limit, as any barrier on its way in is left out. On Mo(110) its bound state already has a bond far longer than in the gas, and so is partly reacted. On ZrO₂ the precursor is taken up by reacting (O–H* + Mo(cht)(CO)₃ → O–Mo(CO)₃(cht·H)*), at about 10^-9 s⁻¹, or at about 10^2 s⁻¹ if that product, which can fall back, is used up at once. Its calculated uptake is at least tenfold faster on Mo(110) by all 3 methods."}, "run_times": {"about": "Measured hours of all the calculations that this pair draws on, most of which other records share. A card is a GPU.", "programs": ["dft", "dft", "PET-MAD-S 1.6.0", "simple-dftd3 1.7"], "r²SCAN+rVV10": {"core_hours": 769.92, "card_hours": 0.21}, "rev-vdW-DF2": {"core_hours": 33.14}, "optB88-vdW": {"core_hours": 30.04}, "HSE06-D3(BJ)": {"core_hours": 62.84, "card_hours": 0.01}, "ωB97M-V": {"core_hours": 366.22, "card_hours": 0.02}, "searches, and other runs": {"core_hours": 160.62, "card_hours": 0.11}}}